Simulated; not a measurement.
{"formula": "Y2Co(SO4)2(TeO3)2", "space_group": "P-1", "property": "magnetic ground state among collinear orders", "method": {"name": "r²SCAN+U (U = 2.3 eV on Co)", "program": "dft", "known_error": "On oxides and halides with a U in our tests, it told rightly whether a magnet has a net moment or is an antiferromagnet in 158 of 184, missed measured ordered moments by 0.3 μB on average, and gave an order to 10 of 11 that really have none."}, "notes": ["The moments are spins alone, and a site's is that within a sphere whose radius is about 0.4 of its atom's shortest bond.", "A label such as O5 counts that element's sites, in the structure's order.", "The values with spin–orbit coupling rest on a further run, with no atom moved and the spins started along c. All the others leave it out.", "In our tests on oxides, the gap in r²SCAN with a U missed measured ones by 0.5 eV on average, and was about as often too wide as too narrow."], "caution": "Some of these results are doubtful; see the notes after them.", "values": {"magnetic_order": "ferromagnetic", "kind_of_order_is_decided_in_this_method": false, "net_moment_μB_per_formula_unit": 3.0, "magnetisation_T": 0.12, "site_moments_μB": {"Co": 2.61, "O5": 0.03, "O6": 0.04}, "with_spin_orbit": {"sizes_of_spin_moments_μB": {"Co": 2.61}, "net_spin_moment_μB_per_formula_unit": 3.0}, "without_it_on_the_same_k_points": {"sizes_of_spin_moments_μB": {"Co": 2.61}, "net_spin_moment_μB_per_formula_unit": 3.0}, "list_of_orders": [{"order": "spins opposed in all of the Co–Co pairs at 5.26 Å, all at 7.81 Å and all at 8.09 Å", "energy_meV_per_magnetic_atom": -0.6}, {"order": "spins opposed in all of the Co–Co pairs at 5.26 Å, none at 7.81 Å and all at 8.09 Å", "energy_meV_per_magnetic_atom": -0.6}, {"order": "spins opposed in all of the Co–Co pairs at 5.26 Å, none at 7.81 Å and none at 8.09 Å", "energy_meV_per_magnetic_atom": -0.6}, {"order": "spins opposed in all of the Co–Co pairs at 5.26 Å, all at 7.81 Å and none at 8.09 Å", "energy_meV_per_magnetic_atom": -0.6}, {"order": "parallel spins", "energy_meV_per_magnetic_atom": 0}]}, "structure": {"cell": {"a": 5.264, "b": 7.812, "c": 8.092, "alpha": 64.54, "beta": 72.8, "gamma": 85.85}, "sites": [["Y", "2i", 0.0814, 0.2517, 0.5181], ["Co", "1a", 0, 0, 0], ["Te", "2i", 0.5156, 0.2731, 0.8386], ["S", "2i", 0.233, 0.7548, 0.7488], ["O", "2i", 0.0928, 0.5944, 0.7552], ["O", "2i", 0.1298, 0.7748, 0.9291], ["O", "2i", 0.1795, 0.9254, 0.586], ["O", "2i", 0.2497, 0.5612, 0.3963], ["O", "2i", 0.2525, 0.9226, 0.169], ["O", "2i", 0.2762, 0.1942, 0.749], ["O", "2i", 0.479, 0.2712, 0.2864]], "relaxed_in": "r²SCAN+U (U = 2.3 eV on Co)", "starting_structure": "a calculated one from the Materials Cloud three-dimensional crystals database, as copied in the data set Massive Atomic Diversity"}, "ground_state": {"method": "r²SCAN+U", "program": "dft", "energy_above_hull_meV_per_atom": 0}, "notes_on_the_results": {"notes": ["By their coarse meshes of k-points, the list's energies can be several meV off.", "The lowest orders that were compared lie within 1 meV per magnetic atom of each other, so in this method the crystal would order only below about 10 K, if at all, unless other pairs of spins couple more strongly.", "The magnetic order is undecided, since the lowest states are too close to rank with confidence. One of them has opposed spins and no net moment, and the values are for another.", "No state is clearly lower than this one, of those found from nine collinear starts. The list's distances and energies, per Co, are from rougher runs with fewer k-points, on the structure relaxed from parallel spins. With the full k-points, and relaxed only where that promised a gain, the best other state lies 0.6 meV per Co lower. That is so slight that parallel spins are shown by convention. The gap depends on the order: in r²SCAN+U and on the same k-points, another state, with opposed spins and no net moment, has a gap that is 0.05 eV wider. The list leaves out further states, from 0.0 up.", "The electrons with a U may settle in several states, and this is the lowest that a search found in this cell."]}}